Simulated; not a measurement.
{"formula": "LaMn4B4", "space_group": "P2/c", "property": "magnetic ground state among collinear orders", "method": {"name": "r²SCAN", "program": "dft", "known_error": "On metals of V to Ni other than oxides and halides in our tests, it told rightly whether a magnet has a net moment or is an antiferromagnet in 82 of 96, made strong magnets' net moments 14% too large on average, and gave moments to 13 of 22 that have no magnetic order. Its competing phases and elements may have used any of our builds. Put on one zero, their energies agreed within 0.13 meV per atom in nine of ten, but about one magnetic run in fifty ended in another state."}, "notes": ["The moments are spins alone, and a site's is that within a sphere whose radius is about 0.4 of its atom's shortest bond.", "A label such as Mn2 counts that element's sites, in the structure's order.", "Plain r²SCAN's moments in the antiferromagnetic metals that we tested were about right where the measured ones are large, but 1 to 2 μB too high where those are about 2 μB or less. Plain r²SCAN also gives moments, small or large, to many metals that have no magnetic order."], "caution": "Some of these results are doubtful; see the notes after them.", "values": {"magnetic_order": "antiferromagnetic", "kind_of_order_is_decided_in_this_method": true, "net_moment_μB_per_formula_unit": 0.0, "site_moments_μB": {"Mn2": [2.35, -2.35], "Mn1": [2.06, -2.06], "B1": [0.11, -0.11], "B2": [0.03, -0.03]}, "list_of_orders": [{"order": "the ground state's order (spins opposed in all of the Mn–Mn pairs at 2.55 Å, half at 2.67 Å, half at 2.83 Å and half at 5.27 Å)", "energy_meV_per_magnetic_atom": -54}, {"order": "spins opposed in all of the Mn–Mn pairs at 2.55 Å, half at 2.67 Å, all at 2.83 Å and half at 5.27 Å", "energy_meV_per_magnetic_atom": -29}, {"order": "spins opposed in all of the Mn–Mn pairs at 2.55 Å, half at 2.67 Å, all at 2.83 Å and none at 5.27 Å", "energy_meV_per_magnetic_atom": -28}, {"order": "spins opposed in none of the Mn–Mn pairs at 2.55 Å, all at 2.67 Å, all at 2.83 Å and all at 5.27 Å", "energy_meV_per_magnetic_atom": -14.7}, {"order": "parallel spins", "energy_meV_per_magnetic_atom": 0}]}, "structure": {"cell": {"a": 7.252, "b": 3.956, "c": 10.279, "beta": 134.22}, "sites": [["La", "2e", 0, 0.2169, 0.25], ["Mn", "4g", 0.2536, 0.1314, 0.6309], ["Mn", "4g", 0.4745, 0.3715, 0.1148], ["B", "4g", 0.1261, 0.3634, 0.047], ["B", "4g", 0.4829, 0.1285, 0.9239]], "relaxed_in": "r²SCAN", "starting_structure": "a calculated one from the Alexandria database"}, "ground_state": {"method": "r²SCAN", "program": "dft", "energy_above_hull_meV_per_atom": 83}, "notes_on_the_results": {"notes": ["By their coarse meshes of k-points, the list's energies can be several meV off.", "The crystal's relaxation began in space group P4_2/n with 18 atoms in the primitive cell, and didn't keep that symmetry.", "Spins are opposed in all of the Mn2–Mn2 pairs at 2.54 Å and in all of the Mn1–Mn1 pairs at 2.56 Å.", "This is the lowest state found from 45 collinear starts. The list's distances and energies, per Mn, are from rougher runs with fewer k-points, on one structure from earlier in the search, far from the final one. With the two compared states relaxed and with the full k-points, this state lies 57 meV per Mn below parallel spins. The list leaves out further states, from −6.9 up."]}}